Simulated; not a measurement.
{"property": "capture of carriers at a defect's level", "host": "monoclinic HfO₂", "formula": "HfO2", "space_group": "P2_1/c", "defect": "Sn on a site of Hf next to an interstitial N", "symbol": "Sn_Hf–N_i", "level": "(-2/-3)", "series": ["Capture at the levels of Sn_Hf–N_i in monoclinic HfO₂", "Capture at the (-2/-3) level of Sn_Hf in monoclinic HfO₂, alone and with a neighbouring defect", "Capture at the (-2/-3) level of N_i in monoclinic HfO₂, alone and with a neighbouring defect"], "method": "Every value is calculated by DFT, and not measured, in our plane-wave PAW DFT code. Each is under its method's name: the screened hybrid HSE06; DD-r²SCAN, which is r²SCAN with a share of 1/ε∞ = 0.22 of unscreened exact exchange; the middle-range hybrid HISS; or plain r²SCAN, whose gap is too narrow. The cell has 144 sites, on r²SCAN's lattice, with one mean-value k-point and smooth cutoffs centred on 510 eV (HSE06 and HISS) and 540 eV (DD-r²SCAN and r²SCAN). Each charge's start came from a search of many sites, shapes and spins in r²SCAN and HSE06, on an earlier build. HSE06 relaxed those starts. To find two states that a downhill path joins, one charge's structure is then given the other charge and relaxed. Each method relaxed both states at those spins, and followed each along the line through the minima, with closed shells kept unpolarised. Lower electronic states were searched for at both minima's structures, and not at the other points. The points take a looser SCF tolerance than the default, which moved a test's energy by under 0.2 meV. Where the carrier leaves its orbital on the defect, the difference of the two curves is extended as a straight line. Levels have Kumagai and Oba's correction (Phys. Rev. B 89, 195205), and count from that method's own band edges. The ions beyond the cell are added, as a second vibration that a point charge displaces, to the relaxation energies, Huang–Rhys factors, light, barriers and cross-sections. Cross-sections follow Alkauskas, Yan and Van de Walle (Phys. Rev. B 90, 075202), on each method's anharmonic curves. All take HSE06's electron–phonon coupling with the bands within 26 meV of the edge, uncorrected for the cell's charge, and a point charge's Sommerfeld factor at HSE06's harmonic mean mass. That analysis is by our own code. There is no spin–orbit coupling, dispersion term, vibrational entropy or narrowing of the gap by vibrations.", "lab_check": {"result": "This kind missed most of the marks that were set before it was compared with measurements. Only its levels passed. The figures are HSE06's, mostly for Si, Ge and GaN, and no gate oxide or silicon nitride was checked.", "levels": "Passed in HSE06 and DD-r²SCAN, and missed in the other two. 55 of 57 were found, and missed by 0.13 eV on average (10% of the gap), and by up to 0.67. DD-r²SCAN's missed by 0.13, HISS's by 0.18 and r²SCAN's by 0.28. Differences within a host missed by 0.14 eV, which is 90% of their mean size, though those over 0.2 eV had the right sign in 93% of pairs. The only three in oxides (Ga₂O₃ and ZnO) were all about 0.4 eV too shallow (34 to 71% of their depth). HSE06's gaps of GaN and AlN are 8% too narrow, and the other hybrids' 5 to 16% too wide. Oxides' gaps may be further off.", "relaxation_energies": "Missed. 20 were too large by 0.17 eV on average (53% of the measured mean), as an offset and not a factor, and the other hybrids' were larger still. In GaN about 0.07 eV of that comes from how the measured ones are defined. Changes within a host were good to 28%, and those over 0.1 eV had the right sign in 96% of pairs. Ten phonon energies were 37% too low, largely as they leave out the ions beyond the cell.", "light": "Missed. All 16 energies were too low, by 0.45 eV on average (17%; DD-r²SCAN's missed by 12% and HISS's by 11%) and by up to 1.3 in ZnO, though changes over 0.2 eV within a host all had the right sign. Ten widths in GaN were within 11% on average, but their order was unreliable.", "cross_sections": "Missed badly. 30 of 44 got a value. The 16 that release under three times their relaxation energy were off by a median factor of 10, and by up to 10⁵. The other 14 were off by a median factor of about 6,000, and by up to 10¹⁰ or more, nearly all too low, as were all 7 at attractive centres.", "barriers": "Missed. The cross-sections' own had a value for only 11, which missed by 0.02 eV on average, or as much as their size. Of the 16 classical barriers on the curves, 8 were under 0.1 eV, and the rest were 0.12 to 2.3 eV. So a high barrier or a small cross-section here doesn't show that the real capture is slow."}, "known_error": "A random sample, of 69 levels of 25 defects, was repeated in HSE06 in a cell about twice as large, at one k-point. In gaps over 2 eV the levels moved by 0.3% of the gap on average, the relaxation energies by 1.5% of their mean and the barriers by 5% of theirs. In narrower gaps those were 1.3%, 7% and 27%, the last mostly in a few cases. Cross-sections typically moved under twofold, but at worst by over 10⁵ (in Ge). By the later, fuller set of those repeats, about one in nine distances between the minima, and one in seven Huang–Rhys factors, moved by 10% or more. Searching 26 crossings in all coordinates changed their barriers by about 20% of their mean, and lowered 5 by over 0.1 eV. In a small cell, VASP's HSE06 repeated 172 sums of the two relaxation energies to 0.3% of their mean in the wider gaps, and to 0.5% in the narrower. In one more it ended in another electronic state, and was 55% higher. A barrier that rests on an extended curve is rough. Searching 61 defects again, with three times the random moves, found a lower state at 7 of their 183 stable charges (4%).", "definitions": "Q is the mass-weighted distance along the straight line from the higher charge's minimum (x = 0) to the lower's (x = 1). A charge's relaxation energy is its energy at the other's structure above its own minimum. Its phonon energy is from the cell's curvature along Q about that minimum, and its Huang–Rhys factor counts the phonons in its relaxation. A barrier on the curves is the least classical energy at which the two states meet, with the carrier at its band's edge. Tunnelling or a crossing off the line can make a real activation energy far lower, and a repulsive centre's field adds to it. Marcus's is (released − λ)²/4λ, for the mean relaxation energy λ, where the two are within twofold. A capture is inverted if it releases more than the final charge's relaxation energy. Light's energies are vertical ones, between the level and that band's edge. They're given where they lie in the gap and both charges keep the carrier on the defect, and don't show that it glows. A width is at half height, for a Gaussian. It takes one vibration along the line for all those in the cell, and so is narrower than they would give wherever soft and stiff ones both take part. A cross-section is for direct capture by many phonons alone, into one final structure, and is the coefficient over √(3kT/m), with the density-of-states mass. It leaves out capture through excited or hydrogen-like states, other vibrations, Auger capture and light, so a real one can be far larger. The carrier is taken to be in its band, though many oxides trap holes by themselves. A host's atom between the sites, with an empty site beside it, has sometimes just swung aside by about 1 Å, with its bonds whole. A small v is a vacancy.", "notes_with_values_in_HSE06_unless_they_name_another_method": ["In this host HSE06 traps a hole with no defect, about 0.11 eV from its band's edge. So a defect binds one only by as much as its level is deeper than that.", "Some of these results are doubtful; see the notes after them."], "band_gap_eV": {"HSE06": 5.72, "DD-r²SCAN": 6.58, "HISS": 6.58, "r²SCAN": 4.59}, "level_above_valence_band_eV": {"HSE06": 3.1, "DD-r²SCAN": 3.65, "HISS": 3.77, "r²SCAN": 2.4}, "distance_between_the_minima_u½Å": {"HSE06": 7.03, "DD-r²SCAN": 7.1, "HISS": 7.15, "r²SCAN": 6.93}, "longest_move_of_an_atom_Å": {"HSE06": 0.41, "DD-r²SCAN": 0.42, "HISS": 0.43, "r²SCAN": 0.41}, "part_of_each_relaxation_energy_from_ions_beyond_the_cell_eV": 0.28, "states": [{"charge": -2, "net_spin_μB": 1, "structure_in_HSE06": "One O lies between the sites, with 3 Hf at 2.13 to 2.23 Å, 1 N at 2.16 Å and 5 O at 2.41 to 2.74 Å. One N lies 0.82 Å from a 3-fold site of O, with 1 Sn at 2.07 Å, 3 Hf at 2.11 to 2.94 Å and 6 O at 2.16 to 2.70 Å. One Sn lies on a 7-fold site of Hf, with 6 O at 2.06 to 2.26 Å and 1 N at 2.07 Å.", "relaxation_energy_eV": {"HSE06": 1.66, "DD-r²SCAN": 1.76, "HISS": 1.87, "r²SCAN": 1.48}, "phonon_energy_meV": {"HSE06": 19, "DD-r²SCAN": 20, "HISS": 20, "r²SCAN": 19}, "Huang_Rhys_factor": {"HSE06": 74.0, "DD-r²SCAN": 78.0, "HISS": 82.0, "r²SCAN": 67.0}}, {"charge": -3, "net_spin_μB": 0, "structure_in_HSE06": "One O lies between the sites, with 3 Hf at 2.05 to 2.21 Å, 4 O at 2.39 to 2.59 Å and 1 N at 2.47 Å. One N lies between the sites, with 1 Sn at 2.12 Å, 3 Hf at 2.12 to 2.24 Å and 6 O at 2.44 to 2.74 Å. One Sn lies on a 7-fold site of Hf, with 6 O at 2.03 to 2.31 Å and 1 N at 2.12 Å. A 3-fold site of O is empty, 1.40 Å from the O, 1.11 Å from the N and 2.16 Å from the Sn.", "relaxation_energy_eV": {"HSE06": 1.87, "DD-r²SCAN": 1.9, "HISS": 1.96, "r²SCAN": 1.74}, "phonon_energy_meV": {"HSE06": 21, "DD-r²SCAN": 21, "HISS": 22, "r²SCAN": 20}, "Huang_Rhys_factor": {"HSE06": 79.0, "DD-r²SCAN": 80.0, "HISS": 81.0, "r²SCAN": 75.0}}], "electron_capture": {"reaction": "Sn_Hf–N_i(-2) + e⁻ → Sn_Hf–N_i(-3)", "centre": "repulsive", "energy_released_eV": {"HSE06": 2.61, "DD-r²SCAN": 2.93, "HISS": 2.8, "r²SCAN": 2.19}, "barrier_on_the_curves_eV": {"r²SCAN": 0.05}, "Marcus's_barrier_eV": {"HSE06": 0.1, "DD-r²SCAN": 0.16, "HISS": 0.1, "r²SCAN": 0.05}, "emitted_light_eV": {"HSE06": 0.75, "DD-r²SCAN": 1.03, "HISS": 0.84, "r²SCAN": 0.44}, "its_width_at_0_K_eV": {"HSE06": 0.48, "DD-r²SCAN": 0.48, "HISS": 0.48}, "absorbed_light_that_frees_the_carrier_eV": {"HSE06": 4.28, "DD-r²SCAN": 4.7, "HISS": 4.67, "r²SCAN": 3.67}, "doubts_on_the_cross_section": "With the coupling at Sn_Hf–N_i(-2) instead, HSE06 gives 2.3e-22 cm².", "direct_multiphonon_cross_section_at_300_K_cm²": {"HSE06": 2.4e-19, "DD-r²SCAN": 1.1e-20, "HISS": 1e-19, "r²SCAN": 2.2e-18}, "its_range_among_the_hybrids_in_decades": 1.3, "in_HSE06": {"coupling_eV_per_u½Å": 0.02, "coupling_taken_at": "Sn_Hf–N_i(-3)", "Sommerfeld_factor_at_300_K": 0.00016, "coefficient_at_300_K_cm³_per_s": 2.2e-12, "cross_section_cm²": {"150 K": 6.1e-21, "450 K": 1.7e-18}, "its_activation_energy_near_300_K_eV": 0.13}}, "hole_capture": {"reaction": "Sn_Hf–N_i(-3) + h⁺ → Sn_Hf–N_i(-2)", "centre": "attractive", "energy_released_eV": {"HSE06": 3.1, "DD-r²SCAN": 3.65, "HISS": 3.77, "r²SCAN": 2.4}, "Marcus's_barrier_eV": {"HSE06": 0.25, "DD-r²SCAN": 0.45, "HISS": 0.45, "r²SCAN": 0.1}, "emitted_light_eV": {"HSE06": 1.44, "DD-r²SCAN": 1.88, "HISS": 1.9, "r²SCAN": 0.91}, "its_width_at_0_K_eV": {"HSE06": 0.42, "DD-r²SCAN": 0.43, "HISS": 0.44, "r²SCAN": 0.4}, "absorbed_light_that_frees_the_carrier_eV": {"HSE06": 4.97, "DD-r²SCAN": 5.55, "HISS": 5.74, "r²SCAN": 4.14}, "doubts_on_the_cross_section": "An attractive centre often captures much faster through its hydrogen-like states.", "direct_multiphonon_cross_section_at_300_K_cm²": {"HSE06": 5.9e-22, "DD-r²SCAN": "under 1e-24", "HISS": "under 1e-24", "r²SCAN": 2.2e-18}, "in_HSE06": {"coupling_eV_per_u½Å": 0.0008, "coupling_taken_at": "Sn_Hf–N_i(-2)", "Sommerfeld_factor_at_300_K": 45.0, "coefficient_at_300_K_cm³_per_s": 3.9e-15, "cross_section_cm²": {"150 K": 2.4e-22, "450 K": 2.3e-21}, "its_activation_energy_near_300_K_eV": 0.07}}, "agreement_between_methods": {"the_level_lies": {"in the gap's upper half": "HSE06, DD-r²SCAN, HISS and r²SCAN"}, "the_lower_barrier_on_the_curves_is": {"the electron's": "HSE06, DD-r²SCAN, HISS and r²SCAN"}, "the_electron's_capture_is": {"inverted": "HSE06, DD-r²SCAN, HISS and r²SCAN"}, "the_hole's_capture_is": {"inverted": "HSE06, DD-r²SCAN, HISS and r²SCAN"}, "range_of_λ_among_the_hybrids_as_percent_of_its_mean": 8}, "atoms_in_HSE06": {"orbital_that_takes_the_carrier": "By Löwdin's projections at x = 0.5 and one k-point, which can make like atoms differ, it has 56% on N1 (mostly p), 11% on O1 (mostly p), 8% on O4 (mostly p) and 6% on Hf4 (mostly d), and 2% on the half of the atoms that is furthest from the defect.", "bonds_and_near_distances_that_change_most_Å_from_-2_to_-3": ["Hf4–N1 2.937 → 2.236", "Hf4–O14 2.179 → 2.649", "O1–N1 2.16 → 2.47", "Hf2–O12 2.410 → 2.600", "Hf4–O11 2.307 → 2.475", "O13–Hf4 2.254 → 2.370", "Hf2–O10 2.448 → 2.564"], "columns": "atom | place at x = 0, in Å from the defect's middle | move to x = 1, in Å | moments at x = 0 and 1, in μB | Bader charges likewise", "nearest_atoms": ["N1 | 0.54 0.74 -0.13 | 0.14 0.21 -0.18 | 0.64 0.00 | -1.24 -1.68", "Sn1 | -0.43 -0.44 -1.53 | 0.03 0.03 0.00 | 0.01 0.00 | 2.54 2.51", "O2 | 1.23 -1.59 -1.15 | -0.01 -0.02 0.06 | 0.00 0.00 | -1.35 -1.35", "O3 | -1.09 -1.88 -2.89 | -0.01 0.03 0.01 | 0.00 0.00 | -1.38 -1.38", "O4 | 0.86 0.92 -2.46 | 0.02 -0.31 -0.26 | 0.07 0.00 | -1.32 -1.34", "Hf2 | 1.76 -0.77 0.74 | -0.09 0.10 0.00 | 0.02 0.00 | 2.73 2.70", "O5 | -2.09 0.61 -0.51 | 0.06 -0.01 -0.03 | 0.00 0.00 | -1.39 -1.40", "Hf3 | -1.17 -0.43 3.61 | 0.00 0.01 -0.01 | 0.02 0.00 | 2.76 2.76", "O6 | -1.57 0.61 -3.14 | -0.03 0.04 -0.04 | 0.00 0.00 | -1.40 -1.40", "O7 | -1.51 -2.00 -0.29 | 0.00 0.00 0.01 | 0.00 0.00 | -1.39 -1.39", "O8 | -0.29 1.41 3.35 | 0.04 -0.01 -0.03 | 0.00 0.00 | -1.35 -1.35", "O9 | 0.97 -2.58 1.36 | 0.00 0.03 0.02 | 0.00 0.00 | -1.35 -1.35", "Hf4 | 2.42 2.09 -1.92 | -0.30 -0.22 0.18 | 0.02 0.00 | 2.77 2.72", "O10 | 3.17 -1.93 2.38 | 0.02 0.00 0.00 | 0.00 0.00 | -1.41 -1.41", "O11 | 3.59 3.19 -0.26 | -0.01 -0.01 0.04 | 0.00 0.00 | -1.41 -1.41", "O12 | 3.57 -1.99 -0.27 | 0.05 -0.03 -0.03 | 0.00 0.00 | -1.42 -1.41", "O13 | 3.56 0.57 -3.14 | 0.00 -0.01 0.04 | 0.00 0.00 | -1.41 -1.41", "O14 | 4.01 3.24 -2.88 | 0.05 0.02 -0.03 | 0.00 0.00 | -1.41 -1.41"]}, "curves_in_HSE06": {"columns": "x | Q in u½Å | the cell's energy in eV above its own minimum, of Sn_Hf–N_i(-2) | of Sn_Hf–N_i(-3). Brackets mark a point that the curve leaves out, as one charge's electrons are changing their state there or before it, and a dash one that wasn't obtained.", "points": ["-0.87 | -6.12 | 2.650 | (6.041)", "-0.68 | -4.76 | 1.441 | 4.609", "-0.48 | -3.34 | 0.636 | 3.427", "-0.27 | -1.92 | 0.190 | 2.513", "0.00 | 0.00 | 0.000 | 1.584", "0.25 | 1.76 | 0.123 | 0.951", "0.50 | 3.51 | 0.442 | 0.468", "0.75 | 5.27 | 0.889 | 0.134", "1.00 | 7.03 | 1.379 | 0.000", "1.27 | 8.90 | 2.080 | 0.220", "1.42 | 10.01 | 2.755 | 0.648", "1.59 | 11.16 | (3.772) | 1.461", "1.73 | 12.19 | – | 2.672"]}, "host_crystal": {"primitive_cell_Å": ["5.1136 0.0000 -0.0068", "0.0000 5.1816 0.0000", "-0.8647 0.0000 5.2237"], "supercell_matrix": [[-1, 2, -1], [1, 2, 1], [2, -1, -1]], "nearest_image_Å": 12.4, "means_over_directions_in_r²SCAN": {"optical_permittivity": 4.55, "static_permittivity": 17.6, "mean_longitudinal_optical_phonon_meV": 83}, "masses_of_one_band_and_valley_in_HSE06": {"electron": {"density_of_states": 1.6, "harmonic_mean": 1.3}, "hole": {"density_of_states": 3.1, "harmonic_mean": 2.7}}}, "notes_on_the_results": {"notes_with_values_in_HSE06_unless_they_name_another_method": ["Sn_Hf–N_i(-2) is never the lowest charge (a negative U), by at least 0.75 eV: -1 and -3 are equal at 3.85 eV from the valence band's edge."]}, "run_times": ["HSE06 relaxation and search for lower electronic states in our DFT code, 3 runs (145 atoms): 30 to 39 s each on one H100.", "HSE06 in our DFT code: both charges' relaxations, the points of both curves, and the searches for lower electronic states (145 atoms): 277 s on one H100.", "HSE06 relaxation of the perfect supercell, and band edges in the primitive cell, in our DFT code (144 atoms): 19 s on one H200.", "HSE06 electron–phonon couplings with the band edges in our DFT code (145 atoms): 166 s on one H100.", "DD-r²SCAN in our DFT code: both charges' relaxations, the points of both curves, and the searches for lower electronic states (145 atoms): 292 s on one H100.", "DD-r²SCAN relaxation of the perfect supercell, and band edges in the primitive cell, in our DFT code (144 atoms): 17 s on one H200.", "HISS in our DFT code: both charges' relaxations, the points of both curves, and the searches for lower electronic states (145 atoms): 310 s on one H100.", "HISS relaxation of the perfect supercell, and band edges in the primitive cell, in our DFT code (144 atoms): 49 s on one H200.", "r²SCAN in our DFT code: both charges' relaxations, the points of both curves, and the searches for lower electronic states (145 atoms): 1,264 s on 32 vCPUs (AMD EPYC 9755).", "r²SCAN relaxation of the perfect supercell, and band edges in the primitive cell, in our DFT code (144 atoms): 20 s on 32 vCPUs (AMD EPYC)."]}